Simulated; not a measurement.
{"material": "amorphous SiO₂/largely crystalline HfO₂ with an oxide layer of 50% Ga and 50% Li", "family": "dipole layers between amorphous silica and largely crystalline hafnia", "design": {"dopant": "Li", "codopant": "Ga", "share": 50}, "added_cations_1e14_per_cm2": {"Ga": 3.63, "Li": 3.63}, "method": "Learned potentials made this structure. NEP89 quenched the two films, and PET-MAD relaxed them, and then, with every mass set to 25 u, melted the middle of the stack at 5000 K, held it at 3200 K for 4.5 ps, cooled it to 1400 K in 9 ps and then to 100 K, and relaxed it. r²SCAN at 500 eV (PAW, Γ point, dipole correction) then relaxed it for up to 12 steps, towards 0.12 eV/Å. Atoms tagged 0 stayed where the potentials put them, and those tagged 2 moved as one body. The undoped stacks' and crystalline oxides' values were calculated beforehand in the DFT code, with the same PAW files. A threshold shift is the vacuum step of a blank, which is the same stack with a layer of HfO₂, less this stack's.", "check_against_measurements": "This method missed its check: for six elements, differences between mean shifts were 0.32 V off, where 0.25 was allowed and predicting no change gives 0.44. That supports a large change's direction, and not its size. The other quantities are unchecked. No measured shift was compared for Ga. No measured shift was compared for Li.", "limits": "There is no silicon channel, gate metal or fixed charge, and the layer was put at the interface by hand. The potentials have no explicit long-range electrostatics. PET-MAD's energies favour large dipoles more than r²SCAN's do, so it probably exaggerates differences between layers. The slab's free faces can set its gap. The melt's height is fixed by an assumed volume for each oxide, which the added thickness mostly repeats.", "note": "This is one small glass. Its step scatters from glass to glass by 0.6 to 1.2 V, depending on the layer, so only the mean of many is a prediction. A state's shares are as the DFT code divides it among the atoms, and another division would give other shares.", "zero_of_the_shifts": "The blank only adds HfO₂ to HfO₂, which should shift nothing, yet its vacuum step lies 0.26 ± 0.05 V from that of the stack with no layer, for an unknown cause. So the zero of these shifts is unsure by about that much, and those from the blank were mostly more negative than the measured ones.", "threshold_shift_of_all_cells_V": {"mean": -0.603, "standard_error": 0.082, "cells": 127, "mean_from_the_stack_with_no_layer": -0.336}, "r2SCAN": {"vacuum_step_hafnia_less_silica_eV": -0.741, "slab_gap_eV": 4.01, "highest_filled_state_shares": {"Si": 0.05, "O": 0.93, "Hf": 0.0, "Ga": 0.0, "Li": 0.02}, "lowest_empty_state_shares": {"Si": 0.07, "O": 0.56, "Hf": 0.07, "Ga": 0.25, "Li": 0.05}, "threshold_shift_V": -1.091, "largest_force_left_eV_per_angstrom": 0.094, "dopants": {"Ga": {"effective_coordination_number": 3.76, "oxygen_bond_angstrom": 1.842, "share_of_its_oxygens_on_Si": 0.62, "share_of_its_oxygens_on_Hf": 0.31}, "Li": {"effective_coordination_number": 3.07, "oxygen_bond_angstrom": 1.969, "share_of_its_oxygens_on_Si": 0.54, "share_of_its_oxygens_on_Hf": 0.54}}, "Si_O_Si_bridges": 42, "oxygens_on_one_Si": 12, "O_O_bonds": 0}, "structure_from_the_learned_potentials": {"cell_angstrom": [10.5, 10.5, 28.0], "elements": "Si O O O O Si O Si O O O O O O O O Si O O O O Si Si O Si Si Si Si O O O O O O O O O Si O O O Si Si O O O Si O Si Si Si Si O O Si O O O O O O O Si Si O O Si Si O Si O O Hf O O O Hf O O Hf O Hf Hf Hf O O O Hf Hf Hf O O O O O O O O O O O Hf O Hf Hf O O O Hf Hf O Hf O Hf O O O O O Hf Hf O O O O O Hf O O O O Hf Hf O Hf O O O O O O O Hf Hf Ga Li Li Li Ga O O Ga Ga O O O O Li O O", "tags": "1111100110011010000000000111011101111111110010011001101101101011000000012121111111212112121212121221222211211111112122222122211122122111222212221111111111111111", "positions_angstrom": [[1.356, 9.342, 11.237], [3.693, 6.204, 15.366], [9.754, 0.999, 13.884], [2.029, 7.92, 10.89], [4.138, 0.043, 10.412], [8.188, 0.898, 6.769], [1.486, 5.811, 5.12], [3.885, 0.22, 11.993], [0.224, 6.072, 11.586], [5.612, 6.841, 7.116], [10.018, 4.666, 8.379], [8.086, 3.225, 9.752], [0.028, 4.11, 13.303], [2.063, 1.444, 7.74], [8.771, 9.0, 10.264], [3.98, 1.221, 5.791], [5.26, 0.381, 6.362], [0.76, 6.857, 7.435], [5.217, 0.581, 7.963], [10.128, 4.132, 5.873], [8.543, 2.496, 7.096], [6.962, 6.324, 7.915], [1.515, 7.2, 6.029], [6.756, 0.891, 5.957], [4.861, 9.972, 9.071], [1.758, 6.33, 11.091], [9.412, 2.408, 10.234], [8.519, 0.865, 12.859], [9.312, 0.175, 5.795], [3.976, 1.759, 12.447], [8.372, 4.832, 11.79], [2.756, 5.63, 12.183], [3.102, 7.544, 6.243], [10.499, 9.106, 12.048], [4.513, 9.654, 13.088], [2.297, 10.21, 12.283], [6.26, 9.412, 9.68], [10.035, 4.64, 11.868], [1.389, 10.329, 9.971], [10.259, 1.645, 9.094], [6.831, 5.551, 9.362], [6.48, 1.292, 14.84], [1.259, 4.335, 5.833], [4.125, 8.691, 8.378], [1.789, 5.657, 9.621], [7.865, 5.227, 7.05], [2.407, 1.551, 6.11], [8.424, 7.364, 12.464], [10.354, 4.605, 14.859], [0.943, 5.465, 8.256], [9.067, 4.085, 7.128], [7.726, 9.149, 9.055], [7.06, 2.58, 15.577], [0.387, 9.993, 7.659], [8.932, 8.712, 11.842], [2.353, 2.345, 14.438], [1.448, 0.438, 5.414], [8.955, 1.392, 11.398], [5.916, 4.017, 11.29], [7.754, 7.709, 8.348], [10.459, 3.49, 10.84], [8.077, 10.421, 8.114], [7.17, 4.393, 10.486], [3.887, 2.391, 13.99], [0.643, 8.482, 5.476], [5.111, 9.277, 6.038], [0.287, 9.986, 6.036], [4.492, 8.036, 6.921], [2.027, 2.975, 5.376], [0.948, 0.635, 8.66], [1.867, 4.512, 7.336], [4.439, 3.907, 13.985], [8.42, 9.756, 21.342], [6.265, 6.175, 14.112], [4.54, 9.75, 22.828], [6.218, 7.924, 17.185], [9.971, 0.987, 18.7], [8.344, 1.038, 17.398], [6.841, 10.314, 15.447], [2.384, 6.367, 17.183], [1.874, 7.784, 13.864], [4.803, 8.059, 18.706], [0.586, 0.995, 22.438], [2.094, 9.798, 17.406], [7.305, 1.008, 21.058], [8.722, 6.347, 19.235], [8.723, 7.943, 17.141], [5.837, 1.002, 22.452], [7.384, 6.302, 17.646], [3.177, 6.24, 21.347], [3.441, 9.717, 19.23], [1.731, 9.742, 22.866], [5.989, 4.834, 16.862], [4.54, 6.244, 22.829], [0.951, 8.021, 16.988], [1.732, 6.24, 22.866], [0.608, 2.735, 18.643], [6.985, 6.256, 22.88], [1.735, 2.741, 22.865], [8.62, 4.592, 17.392], [4.59, 4.5, 20.864], [0.588, 7.993, 22.443], [4.586, 0.998, 20.866], [0.587, 4.493, 22.442], [0.724, 1.45, 15.122], [3.199, 1.015, 17.36], [4.543, 2.752, 22.821], [3.164, 4.494, 17.342], [7.504, 2.911, 17.438], [10.122, 7.963, 18.64], [1.129, 5.589, 15.255], [4.518, 1.06, 18.782], [4.859, 1.42, 14.852], [10.072, 4.392, 18.821], [9.833, 1.007, 20.855], [3.49, 2.808, 19.323], [9.837, 8.001, 20.859], [4.59, 7.992, 20.87], [9.79, 9.756, 22.813], [5.836, 4.502, 22.454], [8.423, 6.256, 21.347], [0.709, 9.737, 18.938], [7.308, 8.004, 21.062], [6.986, 2.754, 22.874], [6.982, 9.754, 22.871], [8.672, 9.643, 19.116], [4.627, 4.504, 18.668], [5.893, 10.029, 18.51], [2.059, 0.993, 21.05], [9.791, 6.251, 22.82], [8.638, 2.753, 19.251], [8.421, 2.757, 21.343], [3.176, 9.744, 21.349], [0.453, 0.654, 16.916], [7.46, 9.625, 17.331], [2.038, 10.206, 15.258], [9.834, 4.504, 20.858], [2.063, 7.991, 21.057], [7.307, 4.509, 21.063], [2.059, 4.492, 21.052], [0.718, 5.999, 18.427], [9.793, 2.752, 22.815], [5.838, 8.0, 22.456], [3.175, 2.744, 21.344], [2.514, 6.082, 13.986], [6.372, 9.164, 13.767], [2.317, 2.782, 17.816], [0.381, 7.611, 15.192], [7.864, 5.932, 13.414], [7.097, 1.464, 13.334], [5.955, 6.198, 19.036], [2.86, 9.259, 13.982], [5.208, 5.144, 15.17], [3.452, 8.162, 17.207], [5.817, 2.688, 18.439], [10.433, 3.253, 15.734], [3.434, 6.366, 19.073], [4.433, 4.458, 12.091], [8.076, 9.8, 12.7], [9.041, 5.562, 14.79]]}, "structure_after_r2SCAN": {"cell_angstrom": [10.5, 10.5, 28.0], "elements": "Si O O O O Si O Si O O O O O O O O Si O O O O Si Si O Si Si Si Si O O O O O O O O O Si O O O Si Si O O O Si O Si Si Si Si O O Si O O O O O O O Si Si O O Si Si O Si O O Hf O O O Hf O O Hf O Hf Hf Hf O O O Hf Hf Hf O O O O O O O O O O O Hf O Hf Hf O O O Hf Hf O Hf O Hf O O O O O Hf Hf O O O O O Hf O O O O Hf Hf O Hf O O O O O O O Hf Hf Ga Li Li Li Ga O O Ga Ga O O O O Li O O", "tags": "1111100110011010000000000111011101111111110010011001101101101011000000012121111111212112121212121221222211211111112122222122211122122111222212221111111111111111", "positions_angstrom": [[1.335, 9.442, 11.27], [3.604, 6.494, 15.29], [9.669, 1.198, 13.853], [1.971, 8.021, 10.864], [4.145, 0.093, 10.394], [8.188, 0.898, 6.769], [1.486, 5.811, 5.12], [3.861, 0.374, 11.96], [0.125, 6.192, 11.421], [5.612, 6.841, 7.116], [10.018, 4.666, 8.379], [8.061, 3.268, 9.727], [-0.026, 4.357, 13.254], [2.063, 1.444, 7.74], [8.77, 9.059, 10.257], [3.98, 1.221, 5.791], [5.26, 0.381, 6.362], [0.76, 6.857, 7.435], [5.217, 0.581, 7.963], [10.128, 4.132, 5.873], [8.543, 2.496, 7.096], [6.962, 6.324, 7.915], [1.515, 7.2, 6.029], [6.756, 0.891, 5.957], [4.861, 9.972, 9.071], [1.689, 6.437, 11.038], [9.402, 2.461, 10.198], [8.461, 1.003, 12.813], [9.312, 0.175, 5.795], [3.916, 1.934, 12.35], [8.298, 4.939, 11.721], [2.648, 5.787, 12.18], [3.102, 7.544, 6.243], [10.463, 9.265, 12.068], [4.493, 9.862, 13.1], [2.28, 10.36, 12.258], [6.253, 9.4, 9.675], [9.96, 4.769, 11.795], [1.403, 10.381, 9.971], [10.272, 1.685, 9.076], [6.788, 5.57, 9.346], [6.411, 1.593, 14.724], [1.259, 4.335, 5.833], [4.125, 8.691, 8.378], [1.807, 5.709, 9.598], [7.865, 5.227, 7.05], [2.407, 1.551, 6.11], [8.432, 7.483, 12.448], [10.251, 4.863, 14.8], [0.943, 5.465, 8.256], [9.067, 4.085, 7.128], [7.721, 9.152, 9.053], [6.949, 2.909, 15.449], [0.387, 9.993, 7.659], [8.906, 8.846, 11.847], [2.268, 2.603, 14.288], [1.448, 0.438, 5.414], [8.938, 1.426, 11.335], [5.86, 4.06, 11.27], [7.754, 7.709, 8.348], [10.408, 3.561, 10.844], [8.077, 10.421, 8.114], [7.124, 4.418, 10.47], [3.81, 2.627, 13.87], [0.643, 8.482, 5.476], [5.111, 9.277, 6.038], [0.287, 9.986, 6.036], [4.492, 8.036, 6.921], [2.027, 2.975, 5.376], [0.948, 0.635, 8.66], [1.867, 4.512, 7.336], [4.353, 4.148, 13.901], [8.35, 10.164, 21.244], [6.128, 6.408, 13.947], [4.469, 10.157, 22.73], [6.151, 8.317, 17.098], [9.892, 1.384, 18.607], [8.271, 1.428, 17.301], [6.797, 10.64, 15.361], [2.315, 6.75, 17.134], [1.818, 8.053, 13.82], [4.734, 8.462, 18.602], [0.516, 1.402, 22.341], [2.026, 10.176, 17.351], [7.235, 1.415, 20.961], [8.637, 6.752, 19.136], [8.656, 8.327, 17.033], [5.767, 1.41, 22.355], [7.307, 6.69, 17.552], [3.107, 6.648, 21.25], [3.365, 10.107, 19.128], [1.66, 10.15, 22.769], [5.924, 5.195, 16.758], [4.47, 6.651, 22.732], [0.882, 8.395, 16.919], [1.662, 6.647, 22.769], [0.526, 3.126, 18.561], [6.915, 6.663, 22.783], [1.665, 3.148, 22.768], [8.546, 4.983, 17.296], [4.52, 4.907, 20.767], [0.518, 8.4, 22.346], [4.516, 1.405, 20.769], [0.517, 4.9, 22.345], [0.659, 1.73, 15.034], [3.107, 1.412, 17.269], [4.473, 3.159, 22.724], [3.085, 4.876, 17.269], [7.432, 3.294, 17.304], [10.042, 8.354, 18.55], [0.979, 5.904, 15.185], [4.44, 1.461, 18.681], [4.787, 1.675, 14.748], [9.986, 4.778, 18.731], [9.762, 1.414, 20.757], [3.422, 3.205, 19.226], [9.767, 8.408, 20.762], [4.52, 8.399, 20.772], [9.72, 10.163, 22.715], [5.766, 4.91, 22.357], [8.353, 6.663, 21.25], [0.628, 10.122, 18.874], [7.238, 8.411, 20.964], [6.916, 3.161, 22.777], [6.912, 10.161, 22.774], [8.593, 10.035, 19.021], [4.558, 4.876, 18.572], [5.811, 10.427, 18.402], [1.989, 1.4, 20.953], [9.721, 6.658, 22.723], [8.546, 3.158, 19.144], [8.351, 3.164, 21.246], [3.106, 10.151, 21.252], [0.388, 1.009, 16.844], [7.397, 10.01, 17.251], [1.969, 10.5, 15.201], [9.764, 4.912, 20.761], [1.993, 8.398, 20.96], [7.237, 4.917, 20.966], [1.989, 4.899, 20.955], [0.641, 6.382, 18.357], [9.723, 3.16, 22.717], [5.768, 8.407, 22.359], [3.105, 3.151, 21.247], [2.399, 6.333, 13.946], [6.318, 9.37, 13.784], [2.239, 3.17, 17.731], [0.32, 7.954, 15.131], [7.745, 6.08, 13.337], [7.052, 1.68, 13.22], [5.875, 6.587, 18.93], [2.841, 9.496, 14.009], [5.102, 5.415, 15.077], [3.401, 8.542, 17.089], [5.744, 3.062, 18.304], [10.357, 3.517, 15.675], [3.356, 6.77, 18.977], [4.398, 4.716, 12.028], [8.022, 9.929, 12.694], [8.877, 5.715, 14.725]]}, "run_times": ["melt and quench of 2 cells with the learned potential PET-MAD, 64 runs (160 atoms): 3,092 to 6,317 s each on 4 vCPUs (AMD EPYC, Intel Xeon).", "r²SCAN relaxation, 128 runs (160 atoms): 94 to 675 s each on 16 vCPUs (AMD EPYC, Intel Xeon).", "HSE06 single point, 4 runs (160 atoms): 408 to 799 s each on 16 vCPUs (AMD EPYC, Intel Xeon)."]}